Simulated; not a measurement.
{"formula": "Y2O3", "space_group": "Ia-3", "property": "point defect", "of": {"defect": "B on Y's site", "site": ["Y", "8a", 0, 0, 0]}, "method": {"name": "r²SCAN supercell at one k-point, searched from several starting structures in PBEsol, corrected for its size, and set against HSE06's band edges, with the energies of the states that are stable or nearly so from a larger supercell of 160 atoms", "program": "VASP 6.6.1, with our DFT code for the band edges and the permittivity, and pydefect 0.10.1 for the correction", "known_error": "This sort of defect wasn't checked systematically, but donors' levels deeper than 0.1 eV were 0.4 eV from measured ones on average, and anion vacancies' 0.6 eV, and localised holes were up to 0.8 eV too deep; formation energies were 0.5 eV off for Schottky and Frenkel pairs, nearly all in halides, and a like calculation of neutral oxygen vacancies was 0.8 eV off; those tests had no larger supercell."}, "notes": ["O₂ is taken as no richer than at 1000 K and 1 bar, and all else is at 0 K.", "The remaining notes are on the crystal's structure and ground state.", "The gap in r²SCAN is typically 20 to 30% too narrow, by our tests."], "caution": "Some of these results are doubtful; see the notes after them.", "values": {"host_band_gap_eV": 5.65, "stable_charges": [4, 1, 0], "further_charges_may_be_stable": true, "transition_levels": [{"charges": "+4/+1", "above_valence_band_eV": null, "below_conduction_band_eV": null}, {"charges": "+1/0", "above_valence_band_eV": 1.38, "below_conduction_band_eV": 4.28, "kind": "hole localised at the defect"}], "formation_energy_with_fermi_level_at_valence_band_top_eV": {"+4": 0.25, "+3": 0.82, "+2": 1.7, "+1": 1.81, "0": 3.19}, "formation_energy_with_fermi_level_in_mid_gap_eV": 3.19, "growth_for_these_energies": {"favours_the_defect": "most", "chemical_potentials_from_elements_at_0_K_eV": {"B": -5.55, "Y": -8.03}, "in_equilibrium_with": ["solid YBO₃ from the Materials Project"]}, "unpaired_electrons": {"+4": 0, "+1": 1, "0": 0}, "capture_of_a_carrier": {"charge_before": 1, "captures": "electron", "zero_phonon_line_eV": 4.28, "relaxation_energy_eV": 1.12, "mean_phonon_energy_meV": 49, "huang_rhys_factor": 22.7, "classical_barrier_to_nonradiative_capture_eV": 2.22, "emission_peak_if_radiative_eV": 3.16, "emission_width_at_300_K_eV": 0.64}}, "structure": {"cell": {"a": 10.61}, "sites": [["Y", "8a", 0, 0, 0], ["Y", "24d", 0.2826, 0, 0.25], ["O", "48e", 0.0983, 0.1408, 0.6299]], "relaxed_in": "r²SCAN", "starting_structure": "a measured one from the Crystallography Open Database"}, "ground_state": {"method": "r²SCAN", "program": "our DFT code", "energy_above_hull_meV_per_atom": 0, "magnetic_order": "none"}, "notes_on_the_results": {"notes": ["Charges from +4 to −2 were calculated, in a supercell of 80 atoms whose images lie 10.6 Å apart. There, at one mean-value k-point, away from Γ, VASP relaxed 80 defect structures with PBEsol, and then, with r²SCAN, the best at each charge that the defect held. A relaxation stops, often at its first step in the second functional, once it is predicted to gain under 4 meV more in the first or 8 meV in the second, and that gain is counted. One that runs out of steps may have up to 50 meV left. The size correction (after Kumagai and Oba) uses a static permittivity of 12.8. Each of two sites of Y had its own search through the charges. The numbers here are for the site Y1, on which the defect costs least in r²SCAN, to within 0.1 eV, in mid-gap.", "Aligned by the mean electrostatic potential, HSE06's valence-band top lies 0.74 eV below r²SCAN's, and its conduction-band bottom 0.24 eV above r²SCAN's, whose gap is 4.67 eV with the supercell's settings. Unless it is said below, a deep level stays put while those edges move, so its depth changes by that edge's shift.", "With r²SCAN, VASP also relaxed the states that are stable or nearly so in a larger supercell, of 160 atoms whose images lie 15.0 Å apart, and corrected them likewise. That changed their energies by +0.01 eV at +4, +0.03 eV at +3, −0.04 eV at +2, 0.00 eV at +1 with the hole trapped, +0.05 eV at 0, +0.07 eV at −1 and +0.06 eV at −2. The results include those changes, while the structures, the relaxation that follows a capture and any other state's energy are the first cell's. Counting from the valence-band top, the first cell alone gave (+4/+1) unsettled at 0.52 eV; (+1/0) at 1.33 eV; (0/−1) at 5.03 eV. Not all of that is settled.", "The level (+4/+1) isn't settled, since if the localised hole comes out too deep, it comes out too near the valence band. The crossing (+4/0) doesn't depend on that, and lies 0.74 eV above the valence-band top. At the level (+1/0) the hole is localised on a single O (one with 3 Y neighbours). Its energy is taken from the orbital that it empties, in the distorted cell with that orbital filled, since r²SCAN would spread it out, and moves with the valence-band top from r²SCAN to HSE06.", "At a charge of 0, it has 3 O at 1.40 to 1.43 Å, where Y had 6 O at 2.28 Å (of which 3 O are now 3.40 to 3.59 Å away), and lies 1.2 Å off the site. At a charge of −1, with one unpaired electron and 63% of the atoms' spin on three Y, it has 3 O at 1.38 to 1.42 Å, where Y had 6 O at 2.28 Å (of which 3 O are now 3.33 to 3.62 Å away), and lies 1.2 Å off the site. At a charge of −2, it has 3 O at 1.40 Å, where Y had 6 O at 2.28 Å (of which 3 O are now 3.33 to 3.47 Å away), and lies 1.2 Å off the site. At a charge of +4, it has 4 O at 1.41 to 2.29 Å, where Y had 6 O at 2.28 Å (of which 2 O are now 3.02 Å away), and lies 1.2 Å off the site, and one O atom has moved 2.0 Å off its site, and two O have formed a bond of 1.46 Å. At a charge of +1 the defect has the localised hole. 75% of its orbital is on one O. The O's 3 bonds to Y, of 2.13 to 2.24 Å, lengthen by 0.14 Å.", "At a charge of +2 it or the atoms near it can rearrange, but the best such structure that was found misses being stable by 0.42 eV where it comes nearest: it has 4 O at 1.50 to 1.54 Å, where Y had 6 O at 2.28 Å (of which 2 O are now 2.52 to 3.50 Å away), and lies 0.8 Å off the site, and one O atom has moved 2.0 Å towards the defect's site, and two O have formed a bond of 1.49 Å.", "At a charge of +1 the defect can capture an electron from the conduction-band bottom, which frees 4.28 eV. The atoms then move, by 2.3 amu^½ Å in mass-weighted distance, and give 1.12 eV to phonons, so the emission peaks at 3.16 eV. Of that relaxation, 0.33 eV is the correction for the cell's size, mostly for the ions' polarisation beyond it. The motion and its forces are only those within the cell. By the forces that set off that motion, the phonons' mean energy is 49 meV, and so the Huang–Rhys factor is 23. That makes the band 0.55 eV wide at half its height in the cold, and 0.64 eV at 300 K. The two states' parabolas cross 2.2 eV up, which is the classical barrier to capture without light. Any error in HSE06's gap passes into these energies. Stiff modes rule the phonons' mean energy, so the Huang–Rhys factor is a lower bound. The electron is taken from its band's edge, though by this method it first traps itself in this crystal, by perhaps 0.41 eV, which would lower the zero-phonon line by as much. In our tests in GaN, this method's emission peaks were 0.15 to 0.9 eV too low.", "The levels on the other site are only for information, and are from r²SCAN's energies in the first supercell, counted from HSE06's valence-band top. On Y2 it costs 0.02 eV less in mid-gap, and has (+4/+3) at 0.68 eV; (+3/+1) unsettled at 0.71 eV; (+1/0) at 1.31 eV; (0/−1) at 4.69 eV; (−1/−2) at 4.97 eV.", "At a charge of −1, but for the move of the conduction-band bottom to HSE06's, electrons are bound hardly more deeply than in the perfect crystal, if at all, and may lie on the host. So that charge isn't counted. By this method a hole also traps itself in the perfect crystal, by 0.51 eV, so no more than the rest of its depth binds it to the defect. Whether a charge more negative than 0 is stable isn't known, since that turns on an energy that this method can't give.", "These numbers aren't settled, and are only for information. With the Fermi level at the valence-band top, the formation energy came out at 8.23 eV at a charge of −1 and 13.88 eV at −2. Counted from the valence-band top, the runs put the level (+4/+1) at 0.52 eV, the level (0/−1) at 5.05 eV and the level (−1/−2) at 5.65 eV.", "The size correction reaches 1.8 eV in the first supercell, so the energy at a charge of +4 is less sure. An electron that might trap itself beside it wasn't sought. This B has no valence electron left to give once the defect's charge is 0, so at +4 the further holes are on the host's atoms. Only the nearest neighbours are listed, so longer bonds may be left out. An element's sites are numbered in the order in which the structure lists them. HSE06 often makes so wide a gap too narrow, by a few tenths of an eV or, in the widest, by over 2 eV, so levels may lie further from one edge or both than is given, and one just inside the true gap may be missed. The edges' error also passes into the formation energies of charged states, and of those with a shallow or localised carrier.", "This defect has no settled list of stable charges in HSE06, so the functionals aren't compared on those, or on whether it has donor or acceptor levels. The one level that can be compared is (+1/0): r²SCAN and HSE06 put it 24% and 18% of the way up their gaps, and differ by 6% of the gap. Levels that aren't settled in r²SCAN or HSE06 are left out of this comparison, and the functionals may differ more on those. These results aren't independent: the hybrid starts from r²SCAN's structures and spins and tries no other charge, and r²SCAN takes HSE06's band edges. The defect wasn't calculated in DD-RSH-CAM.", "Across a series of dopants on Y's site in this crystal, r²SCAN, HSE06 and DD-RSH-CAM mostly agree on the trend of the levels that all three give as values. Among 10 dopants, 11 pairs of those levels have the same charges and lie at least 5% of the gap apart in some functional, and all three put 9 of these pairs in the same order. That leaves out any level that one of them doesn't settle, on which they may agree less. On whether a dopant can turn positive, negative, both or neither anywhere in the gap, they agree for 6 of the 8 whose stable charges all three give.", "The remaining notes are on the crystal's structure and ground state.", "Only estimates put some other structures of this formula higher, so one may still be lower. They rest partly on a stored DFT result in ABINIT's r²SCAN, shifted by a fit to the scale of our DFT code's r²SCAN, and partly on structures that a learned potential relaxed, and DFT didn't."]}, "run_times": {"this_property": ["Our DFT code, r²SCAN single point (40 atoms, 3×3×3 k-mesh): 11 s on 4 vCPUs (Intel Xeon 6975P-C).", "Our DFT code, HSE06 single point with band energies (40 atoms, 2×2×2 k-mesh, bands at 2 k-points): 1.7 min on 16 vCPUs (AMD EPYC).", "Our DFT code, r²SCAN single point with band energies (40 atoms, 32 k-points, bands at 4 k-points): 79 s on 4 vCPUs (AMD EPYC 7R43).", "Our DFT code, r²SCAN DFPT Γ-point phonons, permittivity and Born charges with their ground state (40 atoms, 3×3×3 k-mesh, further k-points of its own for the field's response): 6 s on one H100 GPU.", "pydefect, finite-size charge corrections, 109 runs: 1 to 6 s each on 4 vCPUs, summing to 4.8 min.", "Its runs, timed or not, include those on the perfect crystal, and any on an element, but not those behind its hull of competing phases."]}}